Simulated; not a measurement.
{"formula": "Tl2CuZnF6", "space_group": "I4/mmm", "property": "magnetic ground state among collinear orders", "method": {"name": "r²SCAN+U (U = 3 eV on Cu)", "program": "dft", "known_error": "It can choose the wrong order, or give one to a crystal that really has none, and on three antiferromagnets of divalent Cu in our tests, r²SCAN with a U made the strongest coupling 1.3 to 1.9 times the measured one. Its competing phases and elements may have used any of our builds. Put on one zero, their energies agreed within 0.13 meV per atom in nine of ten, but about one magnetic run in fifty ended in another state."}, "notes": ["The moments are spins alone, and a site's is that within a sphere whose radius is about 0.4 of its atom's shortest bond.", "A label such as F2 counts that element's sites, in the structure's order.", "The values with spin–orbit coupling rest on a further run, with no atom moved and the spins started along c. All the others leave it out.", "In our tests on five chlorides and bromides, the gap in r²SCAN with a U was up to 1.5 eV too narrow. We have tested no fluoride, whose gap may be several eV too narrow.", "Where Cu is beyond divalent, the gap and the moments can be false: r²SCAN with a U gave both to LaCuO₃, whose films are paramagnetic metals (Wang et al., arXiv:2504.07369, 2025)."], "caution": "Some of these results are doubtful; see the notes after them.", "structure": {"cell": {"a": 5.71, "c": 8.738}, "sites": [["Tl", "4d", 0, 0.5, 0.25], ["Cu", "2a", 0, 0, 0], ["Zn", "2b", 0, 0, 0.5], ["F", "4e", 0, 0, 0.2763], ["F", "8h", 0.2391, 0.2391, 0]], "relaxed_in": "r²SCAN+U (U = 3 eV on Cu)", "starting_structure": "a calculated one from the Alexandria database"}, "values": {"magnetic_order": "antiferromagnetic", "kind_of_order_is_decided_in_this_method": true, "net_moment_μB_per_formula_unit": 0.0, "site_moments_μB": {"Cu": [0.8, -0.8], "F2": [0.04, -0.04]}, "with_spin_orbit": {"sizes_of_spin_moments_μB": {"Cu": 0.79}}, "without_it_on_the_same_k_points": {"sizes_of_spin_moments_μB": {"Cu": 0.8}}, "list_of_orders": [{"order": "the ground state's order (spins opposed in all of the Cu–Cu pairs at 5.71 Å and half at 5.95 Å)", "energy_meV_per_magnetic_atom": -2.4}, {"order": "spins opposed in half of the Cu–Cu pairs at 5.71 Å and half at 5.95 Å", "energy_meV_per_magnetic_atom": -1.1}, {"order": "parallel spins", "energy_meV_per_magnetic_atom": 0}, {"order": "spins opposed in none of the Cu–Cu pairs at 5.71 Å and all at 5.95 Å", "energy_meV_per_magnetic_atom": 0.5}]}, "ground_state": {"method": "r²SCAN+U", "program": "dft", "energy_above_hull_meV_per_atom": 5}, "notes_on_the_results": {"notes": ["By their coarse meshes of k-points, the list's energies can be several meV off.", "Spins are opposed in all of the Cu–Cu pairs at 5.71 Å and in half at 5.95 Å. The spins form alternating (110) layers, 4.0 Å apart.", "This is the lowest state found from five collinear starts. The list's distances and energies, per Cu, are from rougher runs with fewer k-points, on the structure relaxed from parallel spins. With the full k-points, and relaxed only where that promised a gain, this state lies 2.3 meV per Cu below parallel spins. Relaxing this order promised next to no gain, so its structure is the one to which the parallel start relaxed. The list leaves out the state without moments, which lies at +941.", "The electrons with a U may settle in several states, and this is the lowest that a search found in this cell."]}}